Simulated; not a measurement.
{"formula": "CdO", "space_group": "Fm-3m", "property": "sound speeds, the Debye temperature, and rough estimates of the thermal conductivity", "method": {"name": "Christoffel's equation for sound, starting from the crystal as relaxed in RPBE", "program": "dft", "run_in": "RPBE", "by_quantity": ["Debye temperature, longitudinal speed of sound, transverse speed of sound: RPBE, from the elastic constants"], "in_general": "The elastic constants, from strained cells in the ground state's own method, give the speeds and the Debye temperature. Cahill's model gives the conductivity of a glass, and Slack's formula a rough one for the crystal, with no scattering calculated and the anharmonicity guessed from Poisson's ratio. In our test on 51 measured crystals, with r²SCAN's elastic constants, Slack's was typically off by a factor of 2.6, either way. The ground state's own program gives the stresses. Our own scripts fit the elastic constants to them, and apply the published formulas."}, "structure": {"cell": {"a": 4.824}, "sites": [["Cd", "4a", 0, 0, 0], ["O", "4b", 0.5, 0.5, 0.5]], "relaxed_in": "RPBE", "starting_structure": "a measured one from the Crystallography Open Database"}, "values": {"longitudinal_sound_speed_of_a_polycrystal_in_km/s": 4.67, "shear_sound_speed_of_a_polycrystal_in_km/s": 2.31, "Debye_mean_of_the_sound_speeds_in_km/s": 2.59, "highest_sound_speed_in_any_direction_in_km/s": 4.79, "lowest_sound_speed_in_any_direction_in_km/s": 2.08, "acoustic_impedance_of_a_polycrystal_in_MRayl": 35.5, "Debye_temperature_from_the_elastic_constants_in_K": 320, "least_lattice_thermal_conductivity_at_300_K_by_Cahill's_model_in_W/(m_K)": 0.81, "lattice_thermal_conductivity_at_300_K_by_Slack's_formula_in_W/(m_K)": null}, "notes_on_the_results": {"notes": ["Sound, from the elastic constants by the DFT code's RPBE: in a polycrystal 4.67 km/s lengthwise and 2.31 in shear, from a bulk modulus of 112 GPa, a shear modulus of 40.6 GPa and a density of 7.60 g/cm³. Its acoustic impedance is 35.5 MRayl.", "The three waves' speeds in km/s are 4.53, 2.48 and 2.48 along a. Over all directions they range from 2.08 to 4.79.", "Debye temperature: 320 K, from a mean speed of 2.59 km/s, which is over the single crystal's directions and weights the slowest waves most.", "Cahill's model gives 0.81 W/(m K) at 300 K for the conductivity that its lattice would have as a glass, which is roughly the least that it could have.", "In RPBE it is a metal, whose electrons carry and scatter heat, so Slack's estimate is left out."]}, "run_times": {"this_calculation": ["RPBE relaxation in a fixed cell for the elastic constants, 2 runs (2 atoms, 24×24×24 k-mesh, 1 step): 6 to 16 s each on 16 vCPUs (Intel Xeon)."]}}